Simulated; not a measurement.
{"formula": "VP2O7", "space_group": "P2_1/c", "property": "orbital make-up of the electronic states", "method": {"name": "r²SCAN+U (U = 1 eV on V), with Löwdin's projections of the states", "program": "our DFT code", "known_error": "In our tests on eleven compounds of Cr to Ni, VASP's U, which acts on other orbitals than our DFT code's, gave the d states 1 to 9 points more of the valence edge, in one made the lowest empty state another band's, and moved the d states' centre up by up to 0.4 eV and the anion's p down by up to 0.6 in the five where those were compared, while another choice of orbitals often changes a share by 10 to 60% of itself."}, "notes": ["Our DFT code projects the states on free atoms' orbitals, made orthogonal by Löwdin's method, and our own script averages over energy, so counts and shares are approximate.", "A shell's centre is the mean energy of the middle 80% of its filled states, over all its element's atoms, and its marks are the means around their 10% and 90% points. Its count includes its share of the bonds, so a formally empty shell has one too.", "What a shell has below the lowest energy that is counted, as in the 2s bands of N, O and F, is left out, so its count can be short.", "Energies are from the valence-band top, and states are counted down to −12 eV. A shell may have gaps between its marks, so its centre is a mean and needn't be a level. Weight in a distant band can pull a mark far out, and the centre too.", "The U lowers the filled states of the shell that it acts on and raises the empty ones, so these figures depend on its size.", "The shares of the highest filled and the lowest empty state are means over any states that are degenerate with them. Those within 0.3 eV can differ, since a flatter band nearby can outweigh that state.", "The rest of the states lies in shells that aren't named, such as most elements' outer s, or in no orbital, as between the atoms. Most metals' empty p shells aren't projected on, so their neighbours' counts and shares take in part of that weight.", "The remaining notes are on the crystal's structure and ground state.", "r²SCAN+U can choose the wrong magnetic order, or give one to a crystal that really has none.", "A U can give moments to a compound with one d electron that really has none, as it does the metal SrVO₃, and VO₂, whose ions really pair."], "caution": "The crystal's structure or ground state is in some doubt; see the notes after the results.", "values": {"filled_shells": {"V 3d": {"electrons_per_atom": 2.9, "centre_eV": -3.69, "lower_mark_eV": -7.7, "upper_mark_eV": -0.1}, "P 3p": {"electrons_per_atom": 1.1, "centre_eV": -6.31, "lower_mark_eV": -9.7, "upper_mark_eV": -3.0}, "O 2p": {"electrons_per_atom": 5.0, "centre_eV": -3.91, "lower_mark_eV": -7.8, "upper_mark_eV": -1.5}}, "shares_within_0.3_eV_of_the_valence_band_top_percent": {"V 3d": 61, "O 2p": 34, "P 3p": 1, "the rest": 3}, "shares_within_0.3_eV_of_the_conduction_band_bottom_percent": {"V 3d": 77, "O 2p": 19, "P 3p": 2, "the rest": 3}, "shares_of_the_highest_filled_state_percent": {"V 3d": 59, "O 2p": 37, "P 3p": 1, "the rest": 3}, "shares_of_the_lowest_empty_state_percent": {"V 3d": 79, "O 2p": 16, "P 3p": 3, "the rest": 3}}, "structure": {"cell": {"a": 8.463, "b": 5.136, "c": 13.257, "beta": 117.74}, "sites": [["V", "4e", 0.2303, 0.2423, 0.4663], ["P", "4e", 0.1977, 0.7326, 0.6151], ["P", "4e", 0.3293, 0.7427, 0.8619], ["O", "4e", 0.0145, 0.7113, 0.1083], ["O", "4e", 0.2123, 0.0471, 0.0857], ["O", "4e", 0.2178, 0.5452, 0.3752], ["O", "4e", 0.2476, 0.5751, 0.0498], ["O", "4e", 0.2553, 0.0298, 0.3544], ["O", "4e", 0.3376, 0.7171, 0.2452], ["O", "4e", 0.4765, 0.2306, 0.0474]], "relaxed_in": "r²SCAN+U (U = 1 eV on V)", "starting_structure": "a calculated one from the Alexandria database"}, "ground_state": {"method": "r²SCAN+U", "program": "our DFT code", "energy_above_hull_meV_per_atom": 0, "magnetic_order": "antiferromagnetic"}, "notes_on_the_results": {"notes": ["The remaining notes are on the crystal's structure and ground state.", "The electrons with a U may settle in several states, and this is the lowest that a search found in this cell."]}, "run_times": {"this_property": ["Our DFT code, r²SCAN+U single point with density of states (80 atoms, 3×3×3 k-mesh, 252-point k-mesh for the density of states, spin-polarised): 35 min on 16 vCPUs (Intel Xeon)."]}}